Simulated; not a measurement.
{"series": "Loss of L from PdL3 as a neutral molecule, in the gas", "what_changes": "the ligand L", "about": "These values are gathered from the members' own records, and the series may have further members that aren't given here. A pair of members is compared in the methods that have both. The methods disagree on it if two put it in opposite orders, each by more than any stated margin, and it's otherwise too close to tell if one is within that margin. Signs are counted likewise. A percentage is null where the mean size is within the margin. Agreement between methods doesn't show that they're right.", "quantities": [{"quantity": "the reaction's enthalpy at 298 K, in kJ/mol", "methods_and_checks": ["Single points, in Gaussian bases, on PBE0-D3(BJ) structures, with shared vibrational and spin–orbit terms. CCSD(T) is in a triple-zeta basis, with MP2's correction to quadruple zeta. A member may never have been made. The check that follows covers only the members that are marked as within it. On 25 measured binding enthalpies of neutral ligands (mostly CO on transition metals, and amines and ethers on group 13), ωB97M-V is off by a mean of 13 kJ/mol (12%), and misses the marks that were set beforehand."], "members": [{"member": "Pd(CO)3 (L = CO, carbonyl)", "ωB97M-V": 62.2, "PBE0-D3(BJ)": 77.6, "r²SCAN-D4": 92.7, "ωB97M(2)": 74.8, "CCSD(T)": 64.7}, {"member": "Pd(PF3)3 (L = PF3, trifluorophosphine)", "ωB97M-V": 91.6, "PBE0-D3(BJ)": 101.3, "r²SCAN-D4": 109.3, "ωB97M(2)": 102.1, "CCSD(T)": 95.2}, {"member": "Pd(PMe3)3 (L = PMe3, trimethylphosphine)", "ωB97M-V": 79.2, "PBE0-D3(BJ)": 87.7, "r²SCAN-D4": 89.5, "ωB97M(2)": 87.9, "CCSD(T)": 79.7}], "agreement": {"margin": 4.0, "all methods": {"on_each_member's_sign": {"agree": 3, "disagree": 0}, "on_each_pair's_order": {"agree": 2, "disagree": 0, "too_close_to_tell": 1}}, "PBE0-D3(BJ) against ωB97M-V": {"on_each_member's_sign": {"agree": 3, "disagree": 0}, "on_each_pair's_order": {"agree": 3, "disagree": 0}, "mean_difference": 11.2, "mean_absolute_difference_as_percent_of_the_mean_size": 14.4, "mean_absolute_difference_in_changes_between_members_as_percent_of_their_mean_size": 23.5}, "r²SCAN-D4 against ωB97M-V": {"on_each_member's_sign": {"agree": 3, "disagree": 0}, "on_each_pair's_order": {"agree": 2, "disagree": 0, "too_close_to_tell": 1}, "mean_difference": 19.5, "mean_absolute_difference_as_percent_of_the_mean_size": 25.1, "mean_absolute_difference_in_changes_between_members_as_percent_of_their_mean_size": 68.7}, "ωB97M(2) against ωB97M-V": {"on_each_member's_sign": {"agree": 3, "disagree": 0}, "on_each_pair's_order": {"agree": 3, "disagree": 0}, "mean_difference": 10.6, "mean_absolute_difference_as_percent_of_the_mean_size": 13.6, "mean_absolute_difference_in_changes_between_members_as_percent_of_their_mean_size": 13.3}, "CCSD(T) against ωB97M-V": {"on_each_member's_sign": {"agree": 3, "disagree": 0}, "on_each_pair's_order": {"agree": 3, "disagree": 0}, "mean_difference": 2.2, "mean_absolute_difference_as_percent_of_the_mean_size": 2.8, "mean_absolute_difference_in_changes_between_members_as_percent_of_their_mean_size": 10.5}}}, {"quantity": "the length of the bond that breaks, in Å", "methods_and_checks": ["Relaxed in PBE0-D3(BJ), in the DFT code. On 33 measured gas-phase bond lengths, PBE0-D3(BJ) is off by a mean of 0.009 Å (0.5%), and passes the marks that were set beforehand."], "members": [{"member": "Pd(CO)3 (L = CO, carbonyl)", "PBE0-D3(BJ)": 1.966}, {"member": "Pd(PF3)3 (L = PF3, trifluorophosphine)", "PBE0-D3(BJ)": 2.248}, {"member": "Pd(PMe3)3 (L = PMe3, trimethylphosphine)", "PBE0-D3(BJ)": 2.289}]}]}